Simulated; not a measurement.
{"formula": "C18H24CuN6O10", "space_group": "P-1", "property": "magnetic ground state among collinear orders", "method": {"name": "r²SCAN+rVV10", "program": "dft", "known_error": "On insulators without a U in our tests, it told rightly whether a magnet has a net moment or is an antiferromagnet in 124 of 135, missed measured ordered moments by 0.4 μB on average, and gave an order to 9 of 22 that really have none. Its competing phases and elements may have used any of our builds. Put on one zero, their energies agreed within 0.13 meV per atom in nine of ten, but about one magnetic run in fifty ended in another state."}, "notes": ["The moments are spins alone, and a site's is that within a sphere whose radius is about 0.4 of its atom's shortest bond.", "A label such as N1 counts that element's sites, in the structure's order.", "r²SCAN binds monovalent Cu in oxides too weakly against divalent Cu and the metal, by about 0.1 eV for each Cu atom in our test against measurement. So it makes Cu₂O unstable against CuO and Cu, though the real one is stable.", "Without a U, the gap in r²SCAN+rVV10 of a compound with moments on an open d shell can be several times too narrow."], "caution": "Some of these results are doubtful; see the notes after them.", "values": {"magnetic_order": "ferromagnetic", "kind_of_order_is_decided_in_this_method": false, "net_moment_μB_per_formula_unit": 1.0, "magnetisation_T": 0.023, "site_moments_μB": {"N1": 0.05, "Cu": 0.71, "O1": 0.03}}, "structure": {"cell": {"a": 7.216, "b": 7.895, "c": 9.425, "alpha": 86.8, "beta": 71.44, "gamma": 79.31}, "sites": [["N", "2i", 0.0368, 0.1344, 0.815], ["N", "2i", 0.0402, 0.0498, 0.6907], ["N", "2i", 0.1443, 0.2949, 0.6227], ["H", "2i", 0.1068, 0.377, 0.8493], ["H", "2i", 0.1277, 0.1099, 0.1803], ["H", "2i", 0.1308, 0.115, 0.462], ["H", "2i", 0.2092, 0.5879, 0.7144], ["H", "2i", 0.2733, 0.1508, 0.0187], ["H", "2i", 0.2404, 0.3079, 0.3251], ["H", "2i", 0.2834, 0.616, 0.9223], ["H", "2i", 0.3448, 0.4167, 0.9388], ["H", "2i", 0.346, 0.8185, 0.5496], ["H", "2i", 0.3556, 0.5448, 0.1663], ["H", "2i", 0.3835, 0.8277, 0.9748], ["H", "2i", 0.4113, 0.8984, 0.8139], ["Cu", "1a", 0, 0, 0], ["C", "2i", 0.097, 0.2817, 0.7744], ["C", "2i", 0.1056, 0.1477, 0.5767], ["C", "2i", 0.2169, 0.4323, 0.5303], ["C", "2i", 0.2438, 0.5772, 0.5942], ["C", "2i", 0.2603, 0.4197, 0.3761], ["C", "2i", 0.3195, 0.7074, 0.5016], ["C", "2i", 0.3308, 0.5528, 0.2854], ["C", "2i", 0.3631, 0.6973, 0.3466], ["C", "2i", 0.4448, 0.8388, 0.247], ["O", "2i", 0.1328, 0.1563, 0.0817], ["O", "2i", 0.2332, 0.512, 0.9661], ["O", "2i", 0.3259, 0.8329, 0.8932], ["O", "2i", 0.4443, 0.9774, 0.3057], ["O", "2i", 0.4873, 0.1928, 0.8935]], "relaxed_in": "r²SCAN+rVV10", "starting_structure": "a measured one from the Crystallography Open Database"}, "ground_state": {"method": "r²SCAN+rVV10", "program": "dft", "energy_above_hull_meV_per_atom": 198}, "notes_on_the_results": {"notes": ["Its volume ends 8% smaller than in the measured structure from which it began. The calculation leaves out thermal and zero-point expansion.", "The magnetic order is undecided, since the lowest states are too close to rank with confidence. One of them has opposed spins and no net moment, and the values are for another. The spins lie 7.2 Å or more apart and hardly couple, so they would be paramagnetic at all but the lowest temperatures.", "This is the lowest state found from nine collinear starts. With the full k-points, and relaxed only where that promised a gain, the best other state, in which the share of Cu–Cu pairs that are opposed is none at 7.22 Å, none at 7.90 Å and all at 9.42 Å, lies within 0.1 meV per Cu of it."]}}